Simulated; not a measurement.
{"fragment": "MoCl4", "formula": "MoCl4", "covered_by": "Si*, 12 in the cell, or 8.9 a nm²", "face": "Mo₃Si(110)", "about": "Part of a network of reactions for the thermal atomic layer deposition of Mo3Si on itself. The slab was cut from the crystal at rev-vdW-DF2's lattice (a = 4.891 Å), and is 6.7 Å thick, with its lowest 44% of atoms held and Si outermost. In rev-vdW-DF2 it had the lowest surface energy of 15 endings of 5 low-index faces that aren't polar, each in its smallest cell, at chemical potentials midway between those of the film's equilibria with its two neighbouring solids. In rev-vdW-DF2's tests of this slab with Cl, CO and an adatom, a finer k-mesh than the energies' moved an energy of adsorption by up to 0.008 eV (0.5%), a wider cell (where the site was the same) by 0.005 eV (0.3%), and more held layers by 0.05 eV (3.1%), where the percentages are of those energies' mean size.", "method": "Plane-wave PAW DFT in our DFT code. rev-vdW-DF2 made the structures and vibrations, from starts that learned potentials proposed, and r²SCAN+rVV10, optB88-vdW and RPBE are single points on those structures. optB88-vdW is close kin to rev-vdW-DF2, so their agreement shows little. RPBE has no dispersion, so it binds large fragments too weakly, to the slab and to each other. A star marks what is adsorbed. Energies are electronic, with no zero-point energy unless they say so. PET-MAD ran with D3 dispersion. The slab is Mo48Si24, with its lowest 32 atoms held, in a cell of 1.35 nm² by 25 Å, with a dipole correction. Its k-mesh is 2×2 shifted for structures and 3×3 shifted for energies, which are extrapolated from a Gaussian smearing of 0.2 eV. Each energy had a search for lower electronic states. rev-vdW-DF2's also tested for a magnet, and the other methods have spin only where it found one. In a bond or a structure the slab's atoms are marked (s) and the layer's (l), and z is from the slab's highest atom under the layer alone. Atoms count as bonded within 1.22 times the sum of their covalent radii plus 0.1 Å, and hollows of different stacking aren't told apart. Wavenumbers are with the slab held still, so by the reduced mass the stretch of a bond to one of its atoms is too low, by up to about half where that atom is much the lighter. The layer is held still too, so the stretch of a heavy atom's bond to one of its light atoms can be several times too low. The layer serves as the surface. Its atoms stay near their places in the lowest arrangement found in which all touch the slab, and none of the slab's moves by over about 1.8 Å. Each energy is taken against that layer alone. Whatever the equation names is added to the whole layer. Whether such a layer would form, or last at a process's temperature, isn't tested here.", "the_layer_alone_in_rev-vdW-DF2": {"copies_by_their_bonds": {"Si to 3 Mo and 2 Si": 6, "Si to 2 Mo and 2 Si": 4, "Si to 3 Mo and 1 Si": 2}, "contacts_of_bonding_length_between_copies": {"Si–Si": 9}}, "known_errors": ["Against 9 binding energies of H, O and small molecules on Ru, Rh and Ir, derived from measurements, the mean absolute error was 0.33 eV (29% of the mean size) in rev-vdW-DF2, 0.49 (43%) in r²SCAN+rVV10, 0.33 (29%) in optB88-vdW and 0.29 (25%) in RPBE. In rev-vdW-DF2, all of them were too strong. RPBE's error is mostly that of NH₃ and two alkanes, which it binds too weakly or not at all. In rev-vdW-DF2, 7 differences between them of over 0.2 eV (0.61 on average) were 25% off, and 100% had the right sign. So rev-vdW-DF2 missed our pass mark (0.2 eV and 25%, with differences under 50% off and 85% right in sign). Trends between faces are barely tested. No measured case had a halogen, a precursor or a large ligand, or was on Mo or a compound.", "In all 26 whole reactions that were checked against tabulated enthalpies (of metal halides, carbonyls and RuO₄), all four methods put the way from the gaseous precursor to the film too far uphill, by a mean 1.6 to 1.9 eV a molecule (47% to 57% of the mean size). Their spread doesn't show this error, and how it's shared among the steps is unknown.", "That check is of clean faces. Among spectators only two values were checked, water's binding among O on Ru and CO's barrier to burning among O on Rh (with 0.44 of a layer, against the measured 0.5), and the mean absolute error was 0.18 eV (20% of the mean size) in rev-vdW-DF2, 0.33 (37%) in r²SCAN+rVV10, 0.18 (21%) in optB88-vdW and 0.27 (30%) in RPBE. These are too few for a pass.", "A lower arrangement may exist. A fragment that is no step's reactant has seldom had such a start.", "Of 161 random states and tops on covered faces, a search twice as long from another seed found one lower by over 0.1 eV for 29 (18%), by 1.12 eV at most, and only a higher one for 25. It found one for 1 of the 2 that had none.", "In 14 random cases with no spin in the narrower cells, VASP's r²SCAN+rVV10 gave the saddles' heights over their two ends within 0.008 eV of this program's on average (1.0% of their mean size), and 0.04 eV at worst."], "search": "The learned potential PET-MAD relaxed 112 starts, and then 96 changes to the lowest. The starts brought the free molecule down onto the layer, and as that could bond its centre to the surface, 72 more were docked. Another learned potential relaxed the lowest again, with more starts. DFT relaxed 5 of the proposed structures.", "reaction": "MoCl4(g) → MoCl4*", "its_energy_eV": {"covered": {"rev-vdW-DF2": -2.28, "r²SCAN+rVV10": -2.27, "optB88-vdW": -2.13, "RPBE": -0.52, "range": "1.76 eV, 98% of their mean size (0.15 eV without RPBE)", "signs": "agree"}, "clean": {"rev-vdW-DF2": -3.28, "r²SCAN+rVV10": -2.98, "optB88-vdW": -3.21, "RPBE": -1.45}}, "rise_from_the_clean_face_eV": {"rev-vdW-DF2": 0.99, "r²SCAN+rVV10": 0.71, "optB88-vdW": 1.08, "RPBE": 0.93, "range": "0.37 eV, 40% of their mean size (0.37 eV without RPBE)", "signs": "agree"}, "in_rev-vdW-DF2": {"bonded": "Mo to 1 Mo and 4 Si; Cl to 1 Si (×3)", "bonded_on_the_clean_face": "Mo to 3 Mo and 1 Si; Cl to 1 Si (×2); Cl to 1 Mo (×2)", "bonds_to_the_slab_Å": {"Mo1–Si(l)": [2.54, 2.57, 3.08], "Mo1–Si(s)": [2.58], "Mo1–Mo(s)": [2.9], "Cl3–Si(l)": [2.36], "Cl4–Si(l)": [2.17], "Cl5–Si(l)": [2.25]}, "own_bonds_Å": {"Mo1–Cl2": 2.41, "Mo1–Cl3": 2.54, "Mo1–Cl4": 2.63, "Mo1–Cl5": 2.64}, "bader_charge_e": -1.47, "bader_charges_e": {"Mo1": 0.91, "Cl2": -0.52, "Cl3": -0.58, "Cl4": -0.66, "Cl5": -0.61}, "work_function_eV": {"the_layer_alone": 4.97, "with_it": 5.27}, "structure_Å": "Mo1 0.00 0.00 2.05; Cl2 0.57 -1.18 4.08; Cl3 2.01 1.33 2.84; Cl4 -1.31 1.83 3.42; Cl5 -2.16 -1.30 2.83; Mo(s) 0.87 -0.44 -0.68; Si(s) -1.51 0.40 0.00; Si(l) -0.02 -2.29 0.89; Si(l) -1.59 2.55 1.39; Si(l) 2.40 -0.52 1.43; Si(l) -3.27 -1.34 0.88"}, "doubts": ["Some of these results are doubtful; see the notes after them."], "notes_on_the_results": {"doubts": ["On PET-MAD 41 of 112 starts of MoCl4* on the clean face broke up, so it may split as it lands. Its state is only the lowest that stayed whole."]}, "run_times": ["a search for a fragment's layers with the learned potential PET-MAD (104 atoms): 2,033 s on 16 vCPUs (AMD EPYC).", "anneals by molecular dynamics, and relaxations with a learned potential, and not DFT (84 atoms): 94 s on one shared H100.", "relaxations with a learned potential, and not DFT, 2 runs (84 to 89 atoms): 1 to 29 s each on one shared H100.", "rev-vdW-DF2 relaxation of a slab in our DFT code, 10 runs (84 to 89 atoms): 51 to 609 s each on 16 vCPUs (AMD EPYC, Intel Xeon).", "rev-vdW-DF2 single point on a slab in our DFT code, with a search for lower electronic states, 4 runs (84 to 89 atoms): 22 to 727 s each on 16 vCPUs (AMD EPYC, Intel Xeon).", "a search for a fragment's poses with the learned potential PET-MAD (89 atoms): 954 s on 16 vCPUs (AMD EPYC).", "r²SCAN+rVV10 single point on a slab in our DFT code, with a search for lower electronic states, 2 runs (84 to 89 atoms): 177 to 233 s each on 16 vCPUs (AMD EPYC, Intel Xeon).", "optB88-vdW single point on a slab in our DFT code, with a search for lower electronic states, 2 runs (84 to 89 atoms): 70 to 120 s each on 16 vCPUs (Intel Xeon).", "RPBE single point on a slab in our DFT code, with a search for lower electronic states, 2 runs (84 to 89 atoms): 61 to 85 s each on 16 vCPUs (Intel Xeon).", "rev-vdW-DF2 force constants of an adsorbate by finite differences in our DFT code (89 atoms): 655 s on 16 vCPUs (AMD EPYC)."]}